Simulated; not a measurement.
{"formula": "Bi3Al5O12", "space_group": "Ia-3d", "property": "point defect", "of": {"defect": "interstitial Al"}, "method": {"name": "r²SCAN supercell at one k-point, searched from several starting structures in PBEsol, corrected for its size, and set against HSE06's band edges", "program": "VASP 6.6.1, with our DFT code for the band edges and the permittivity, and pydefect 0.10.1 for the correction"}, "notes": ["Charges from +3 to +1 were calculated, in a supercell of 80 atoms whose images lie 10.6 Å apart. There, at one mean-value k-point, away from Γ, VASP relaxed eight defect structures with PBEsol, and then, with r²SCAN, the best at each charge that the defect held. A relaxation stops, often at its first step in the second functional, once it is predicted to gain under 4 meV more in the first or 8 meV in the second, and that gain is counted. One that runs out of steps may have up to 50 meV left. The size correction (after Kumagai and Oba) uses a static permittivity of 35.", "Each charge's spin was chosen at a k-point that splits degenerate levels, and in PBEsol unless another came close there, so a higher one may be the true one. Only its likeliest places were calculated, so a lower one may have been missed. Only the nearest neighbours are listed, so longer bonds may be left out. In such a compound of Bi, HSE06's gap may be too wide as well as too narrow, and the levels' depths err with it. The edges' error also passes into the formation energies of charged states, and of those with a shallow or localised carrier.", "The remaining notes are on the crystal's structure and ground state.", "With spin–orbit coupling a gap in r²SCAN is usually too narrow, so it needn't be nearer the real one than the gap without."], "caution": "Some of these results are doubtful; see the notes after them.", "structure": {"cell": {"a": 12.269}, "sites": [["Bi", "24c", 0.125, 0, 0.25], ["Al", "16a", 0, 0, 0], ["Al", "24d", 0.375, 0, 0.25], ["O", "96h", 0.0343, 0.0464, 0.6468]], "relaxed_in": "r²SCAN", "starting_structure": "a calculated one from the Alexandria database"}, "values": {"host_band_gap_eV": 4.36, "stable_charges": [3, 1], "further_charges_may_be_stable": true, "transition_levels": [{"charges": "+3/+1", "above_valence_band_eV": 3.07, "below_conduction_band_eV": 1.29}], "formation_energy_with_fermi_level_at_valence_band_top_eV": {"+3": -1.25, "+2": 1.91, "+1": 4.88}, "formation_energy_with_fermi_level_in_mid_gap_eV": 5.29, "growth_for_these_energies": {"favours_the_defect": "most", "chemical_potentials_from_elements_at_0_K_eV": {"Al": -5.17}, "in_equilibrium_with": ["the phases into which the crystal would decompose, in its place", "elemental Bi", "solid Bi₂O₃ from the Materials Project", "solid Bi₂Al₄O₉ from the Materials Project"]}, "opposite_growth": {"chemical_potentials_from_elements_at_0_K_eV": {"Al": -6.72}, "in_equilibrium_with": ["the phases into which the crystal would decompose, in its place", "O₂ gas at 1000 K and 1 bar", "solid Bi₂O₃ from the Materials Project", "solid Bi₂Al₄O₉ from the Materials Project"], "adds_to_formation_energy_eV": 1.56}, "capture_of_a_carrier": {"charge_before": 1, "captures": "hole", "zero_phonon_line_eV": 2.97, "relaxation_energy_eV": 1.14, "mean_phonon_energy_meV": 54, "huang_rhys_factor": 21.0, "classical_barrier_to_nonradiative_capture_eV": 0.74, "emission_peak_if_radiative_eV": 1.83, "emission_width_at_300_K_eV": 0.66}}, "ground_state": {"method": "r²SCAN", "program": "our DFT code", "energy_above_hull_meV_per_atom": 59, "magnetic_order": "none"}, "notes_on_the_results": {"notes": ["Aligned by the mean electrostatic potential, HSE06's valence-band top lies 0.57 eV below r²SCAN's, and its conduction-band bottom 0.14 eV above r²SCAN's, whose gap is 3.65 eV with the supercell's settings. These values leave out spin–orbit coupling, which narrows the ground state's gap by 0.53 eV. Unless it is said below, a deep level stays put while those edges move, so its depth changes by that edge's shift.", "The level (+3/+1) takes more than one electron at once, but there the charge +2 lies 0.09 eV higher, so near that a negative U isn't shown. It isn't known whether the defect can turn negative.", "At a charge of +3, it has 4 O at 1.72 to 1.78 Å. At a charge of +1, it has 4 O at 1.76 to 1.92 Å, and one Bi atom has moved 0.9 Å away from it.", "These energies put the crystal 59 meV per atom above its competing phases of other formulas, so it is taken as level with them, which narrows the chemical potentials' range or fixes them. From its element at 0 K, whatever else that would form, it costs 5.17 eV less.", "At a charge of +1 the defect can capture a hole from the valence-band top, which frees 2.97 eV. The atoms then move, by 4.4 amu^½ Å in mass-weighted distance, and give 1.14 eV to phonons, so the emission peaks at 1.83 eV. Of that relaxation, 0.32 eV is the correction for the cell's size, mostly for the ions' polarisation beyond it. The motion and its forces are only those within the cell. By the forces that set off that motion, the phonons' mean energy is 54 meV, and so the Huang–Rhys factor is 21. That makes the band 0.59 eV wide at half its height in the cold, and 0.66 eV at 300 K. The two states' parabolas cross 0.74 eV up, which is the classical barrier to capture without light. Any error in HSE06's gap passes into these energies. This capture is at the level (+2/+1), 2.97 eV above the valence-band top and 1.39 eV below the conduction-band bottom. That isn't among the levels above, since the state at a charge of +2 misses being stable by 0.09 eV where it comes nearest. In that state, with one unpaired electron and 49% of the atoms' spin on one Bi, it has 4 O at 1.74 to 1.82 Å. Stiff modes rule the phonons' mean energy, so the Huang–Rhys factor is a lower bound. In our tests in GaN, this method's emission peaks were 0.15 to 0.9 eV too low.", "These further numbers aren't settled. With a calculated band mass of 2.3 free-electron masses, a hydrogen-like model would bind the electron at a charge of 0 by roughly 0.026 eV.", "No charge more negative than +1 was calculated. The defect may rearrange again to take more carriers, so which of those are stable isn't known.", "These numbers aren't settled, and are only for information. With the Fermi level at the valence-band top, the formation energy came out at 9.22 eV or less at a charge of 0. A bound isn't a run's energy, but that of the next charge with a weakly bound carrier added.", "O₂ is taken as no richer than at 1000 K and 1 bar, and all else is at 0 K. With the Fermi level less than 0.42 eV above the valence-band top its energy is below zero, so it would form until it had pushed the Fermi level back. No growth is in equilibrium with so unstable a crystal. Its own atoms' chemical potentials are on average 0.06 eV higher than those that are used, and one element's may be many times that, which would shift the formation energies, but not the levels.", "The remaining notes are on the crystal's structure and ground state.", "The ground state's band edges weren't searched for again with spin–orbit coupling, so its gap with that may be too wide.", "Without spin–orbit coupling, a wide gap in r²SCAN of an oxide of Bi is typically within about 10% of the measured edge of absorption."], "on_the_method": {"known_error": "This sort of defect wasn't checked systematically, but donors' levels deeper than 0.1 eV were 0.4 eV from measured ones on average, and anion vacancies' 0.6 eV; formation energies were 0.5 eV off for Schottky and Frenkel pairs, nearly all in halides, and a like calculation of neutral oxygen vacancies was 0.8 eV off."}}, "run_times": {"this_property": ["Our DFT code, r²SCAN single point (80 atoms, 3×3×3 k-mesh): 10 s on 16 vCPUs (AMD EPYC).", "Our DFT code, HSE06 single point (80 atoms, 2×2×2 k-mesh): 2.2 min on 32 vCPUs (AMD EPYC).", "Our DFT code, r²SCAN single point with band energies (80 atoms, 3×3×3 k-mesh, bands at 4 k-points): 12 s on 16 vCPUs (AMD EPYC).", "Our DFT code, r²SCAN DFPT Γ-point phonons, permittivity and Born charges with their ground state (80 atoms, 3×3×3 k-mesh, further k-points of its own for the field's response): 4.6 min on 16 vCPUs (AMD EPYC).", "pydefect, finite-size charge corrections, 13 runs: 2 to 3 s each on 4 vCPUs, summing to 27 s.", "Its runs, timed or not, include those on the perfect crystal, and any on an element, but not those behind its hull of competing phases."]}}